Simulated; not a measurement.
{"material": "La₂Sn₅ on Ge(111)", "family": "metallic compounds on silicon and germanium", "design": {"semiconductor": "Ge", "face": "(111)", "contact": "La2Sn5"}, "name": "La₂Sn₅ on Ge(111)", "semiconductor": "Ge", "semiconductor_face": "(111)", "contact": "La2Sn5", "contact_structure": "relaxed from COD 1563209", "contact_space_group": "Cmmm", "spin": "none, so any magnetic order is left out", "terminating_element": null, "segregated_element": null, "method": "Periodic cells of alternating semiconductor and contact, each with two interfaces and its own orientation of the contact, which takes the strain. The learned potential PET-MAD chose each cell's endings and arrangement. Our DFT code then relaxed all but the semiconductor's middle in r²SCAN (PAW, 480 eV). A barrier joins r²SCAN's Fermi level to the bulk's HSE06 band edges through the electrostatic potential in that middle, with spin–orbit coupling in the valence edge. It and the interface energy are means of the cell's two interfaces. The interface energy is against the bulk semiconductor and the strained contact, whose strain energy is the learned potential's, at the chemical potentials given, which are in the middle of any range that is left free, and against the pure element for any added atoms. That with no reservoir has each cell at the potentials that favour it least, of those that the two crystals allow. A relaxation has settled once its forces are under 0.12 eV/Å and the next step promises under 0.03 eV, or once they are under 0.35 eV/Å and two steps have gained under 0.03 eV.", "check_against_measurements": {"summary": "This method failed its comparison with measurements on such contacts. Against published barriers of 12 compound contacts on Si and Ge, half of them sputtered nitrides and most with one reading, it was 0.30 eV off (root mean square). The difference between two contacts was 0.36 eV off, which is worse than the 0.26 eV of predicting none, and had the right sign in only 7 of 18 pairs that differ by 0.2 eV or more. Three of the nitrides, including the worst miss, had an amorphous layer at the interface, which the calculation lacks, but it fails without them too. SiGe and interface energies are unchecked. So these values are this method's, and aren't known to be a real contact's.", "properties": {}}, "known_limit": "In the comparison with measurements, six of the seven contacts on Ge whose electron barriers were calculated under 0.35 eV measure 0.49 to 0.60 eV. So a low calculated electron barrier on Ge, or a high one for holes, is probably not a real contact's.", "notes": ["with one cell, the barrier is that of the arrangement found, and another search could give a different one", "every interface is clean and at 0 K; the search lets the outer 3 to 4 Å of each crystal mix, which for a reactive metal can take up most or all of the contact, as that may be only 11 Å thick", "the search is short and can miss the lowest arrangement, and the barriers have no image lowering or band bending", "the k-mesh is shifted to leave out the zone's centre, so states at a band's very edge aren't sampled; a negative barrier means that the Fermi level lies in the band, and its size is rough", "VASP supplied the band edges' small steps from the k-mesh to the true extrema, and the spin–orbit shift"], "electron_barrier_eV": 0.54, "hole_barrier_eV": 0.11, "hse06_band_gap_eV": 0.65, "interface_energy_J_per_m2": 0.05, "interface_energy_with_no_reservoir_J_per_m2": 0.55, "values_are": "means over the cells", "cells_without_a_result": 0, "barrier_standard_error_eV": 0.14, "barrier_standard_error_is": "from the 0.14 eV by which such a contact's cells usually scatter", "chemical_potentials_against_the_elements_eV": {"Ge": 0.0, "La": -1.29, "Sn": -0.51}, "cells": [{"contact_face": "(010)", "contact_strains_percent": [5.2, 1.0], "area_angstrom2": 69.7, "formula": "Ge81La21Sn44", "electron_barrier_eV": 0.54, "hole_barrier_eV": 0.11, "interface_energy_J_per_m2": 0.05, "k_mesh": [4, 4, 1], "largest_force_eV_per_angstrom": 0.052, "relaxation_settled": true, "thickest_mixed_layer_angstrom": 0.7, "contact_atoms": 65, "contact_atoms_over_3.6_angstrom_from_the_semiconductors": 50, "structure_from_the_learned_potential": {"lattice_angstrom": [[0.0, 6.951, 0.0], [-10.033, -3.476, 0.0], [-2.475, -1.11, 53.872]], "species": ["Sn", "Sn", "Sn", "Sn", "Sn", "Sn", "Sn", "Ge", "La", "La", "Sn", "La", "Ge", "Ge", "Ge", "Ge", "Ge", "Ge", "Ge", "Ge", "Ge", "Ge", "Ge", "Ge", "Ge", "Ge", "Ge", "Ge", "Ge", "Ge", "Ge", "Ge", "Ge", "Ge", "Ge", "Ge", "Ge", "Ge", "Ge", "Ge", "Ge", "Ge", "Ge", "Ge", "Ge", "Ge", "Ge", "Ge", "Ge", "Ge", "Ge", "Ge", "Ge", "Ge", "Ge", "Ge", "Ge", "Ge", "Ge", "Ge", "Ge", "Ge", "Ge", "Ge", "Ge", "Ge", "Ge", "Ge", "Ge", "Ge", "Ge", "Ge", "Ge", "Ge", "Ge", "Ge", "Ge", "Ge", "Ge", "Ge", "Ge", "Ge", "Ge", "Ge", "Ge", "Ge", "Ge", "Ge", "Ge", "Ge", "Ge", "Ge", "La", "La", "La", "Sn", "Sn", "Sn", "Sn", "Sn", "Sn", "La", "La", "La", "Sn", "Sn", "Sn", "Sn", "Sn", "Sn", "Sn", "Sn", "Sn", "La", "La", "La", "Sn", "Sn", "Sn", "Sn", "Sn", "Sn", "La", "La", "La", "Sn", "Sn", "Sn", "Sn", "Sn", "Sn", "Sn", "Sn", "Sn", "La", "La", "La", "Sn", "Sn", "Sn", "Sn", "Sn", "Sn", "La", "La", "La"], "cartesian_positions_angstrom": [[-2.424, 5.661, -16.81], [-9.168, 2.163, -16.792], [-5.757, -1.282, -16.784], [-9.183, -1.214, -16.79], [-5.794, 2.332, -16.613], [-2.387, 2.419, -16.622], [-7.493, 3.835, -14.612], [-0.702, 3.974, -14.829], [-7.557, 0.254, -14.388], [-0.757, 0.356, -14.444], [-4.097, 1.032, -14.487], [-4.017, 4.581, -14.165], [0.047, 2.367, -12.124], [-8.026, 2.374, -12.045], [-5.989, -1.145, -11.987], [-2.026, 5.81, -11.983], [-3.998, 2.25, -11.948], [-8.019, 0.018, -11.091], [0.01, 0.042, -11.107], [-1.954, 3.474, -11.135], [-6.015, 3.48, -11.096], [-4.005, -0.034, -10.984], [-8.024, 0.002, -8.623], [-10.03, -3.471, -8.638], [-2.004, 3.47, -8.66], [-6.004, 3.475, -8.633], [-4.008, -0.003, -8.554], [-10.041, 1.159, -7.801], [-8.015, -2.323, -7.797], [-1.995, 1.167, -7.784], [-6.021, 1.166, -7.782], [-4.0, 4.621, -7.781], [-8.027, -2.317, -5.325], [-4.013, 4.634, -5.325], [-6.02, 1.158, -5.325], [0.0, 4.634, -5.325], [-2.007, 1.158, -5.325], [-6.02, -1.158, -4.506], [-2.007, 5.793, -4.506], [-4.013, 2.317, -4.506], [-8.027, 2.317, -4.506], [0.0, 2.317, -4.506], [-6.02, -1.158, -2.048], [-2.007, 5.793, -2.048], [-4.013, 2.317, -2.048], [-8.027, 2.317, -2.048], [0.0, 2.317, -2.048], [-4.013, 0.0, -1.229], [0.0, 6.951, -1.229], [-2.007, 3.476, -1.229], [-6.02, 3.476, -1.229], [-8.027, 0.0, -1.229], [-4.013, 0.0, 1.229], [0.0, 6.951, 1.229], [-2.007, 3.476, 1.229], [-6.02, 3.476, 1.229], [-8.027, 0.0, 1.229], [-2.007, 1.158, 2.048], [-8.027, -2.317, 2.048], [0.0, 4.634, 2.048], [-4.013, 4.634, 2.048], [-6.02, 1.158, 2.048], [-2.007, 1.158, 4.506], [-8.027, -2.317, 4.506], [0.0, 4.634, 4.506], [-4.013, 4.634, 4.506], [-6.02, 1.158, 4.506], [0.0, 2.317, 5.325], [-6.02, -1.158, 5.325], [-8.027, 2.317, 5.325], [-2.007, 5.793, 5.325], [-4.013, 2.317, 5.325], [-8.034, 2.296, 7.783], [-2.007, 5.778, 7.783], [-10.036, -1.147, 7.786], [-3.997, 2.327, 7.794], [-6.047, -1.148, 7.799], [-10.034, 3.48, 8.566], [-6.031, 3.467, 8.59], [-4.015, -0.004, 8.593], [-1.995, 3.479, 8.663], [-8.051, 0.0, 8.683], [-10.041, -3.409, 11.002], [-6.047, 3.413, 11.038], [-4.022, -0.044, 11.04], [-2.046, 3.495, 11.142], [-8.032, 0.018, 11.175], [-2.006, 1.154, 11.97], [-8.038, -2.344, 11.997], [-0.042, 4.779, 12.026], [-4.104, 4.562, 12.027], [-5.968, 1.074, 12.069], [-9.988, -0.995, 14.06], [-3.351, -0.478, 14.256], [-6.468, 3.116, 14.276], [-9.928, 2.567, 14.762], [-6.634, -0.505, 15.025], [-3.259, 2.862, 14.998], [-1.566, 4.556, 16.753], [-4.934, 1.168, 16.973], [-8.242, -2.317, 17.009], [-8.312, 1.145, 17.528], [-1.56, 1.099, 17.606], [-4.864, 4.631, 17.637], [-9.934, 2.86, 19.847], [-6.63, -0.616, 19.789], [-3.231, 2.838, 19.858], [-9.942, -0.607, 19.834], [-6.61, 2.87, 19.821], [-3.233, -0.583, 19.889], [-8.265, -2.352, 22.099], [-4.908, 1.136, 22.111], [-1.576, 4.615, 22.13], [-1.557, 1.14, 22.247], [-8.255, 1.115, 22.203], [-4.932, 4.608, 22.202], [-3.265, -0.601, 24.552], [-9.934, -0.588, 24.565], [-6.6, 2.874, 24.551], [-9.924, 2.852, 24.558], [-6.595, -0.622, 24.557], [-3.257, 2.872, 24.554], [-1.573, 1.125, 26.888], [-8.255, 1.126, 26.9], [-4.918, 4.603, 26.902], [-1.571, 4.604, 26.998], [-8.263, -2.345, 27.004], [-4.916, 1.132, 27.004], [-3.25, -0.599, 29.261], [-9.946, -0.598, 29.257], [-6.599, 2.873, 29.262], [-9.936, 2.856, 29.271], [-6.582, -0.604, 29.291], [-3.24, 2.85, 29.284], [-1.555, 1.117, 31.527], [-8.269, 1.131, 31.528], [-4.909, 4.597, 31.522], [-1.575, 4.597, 32.195], [-8.25, -2.35, 32.182], [-4.91, 1.119, 32.16], [-9.941, 2.88, 34.186], [-6.584, -0.646, 34.166], [-3.228, 2.888, 34.177], [-3.275, -0.574, 34.866], [-9.888, -0.597, 34.874], [-6.593, 2.818, 34.842]]}, "structure_relaxed_in_r2scan": {"lattice_angstrom": [[0.0, 6.951, 0.0], [-10.033, -3.476, 0.0], [-2.478, -1.127, 54.047]], "species": ["Sn", "Sn", "Sn", "Sn", "Sn", "Sn", "Sn", "Ge", "La", "La", "Sn", "La", "Ge", "Ge", "Ge", "Ge", "Ge", "Ge", "Ge", "Ge", "Ge", "Ge", "Ge", "Ge", "Ge", "Ge", "Ge", "Ge", "Ge", "Ge", "Ge", "Ge", "Ge", "Ge", "Ge", "Ge", "Ge", "Ge", "Ge", "Ge", "Ge", "Ge", "Ge", "Ge", "Ge", "Ge", "Ge", "Ge", "Ge", "Ge", "Ge", "Ge", "Ge", "Ge", "Ge", "Ge", "Ge", "Ge", "Ge", "Ge", "Ge", "Ge", "Ge", "Ge", "Ge", "Ge", "Ge", "Ge", "Ge", "Ge", "Ge", "Ge", "Ge", "Ge", "Ge", "Ge", "Ge", "Ge", "Ge", "Ge", "Ge", "Ge", "Ge", "Ge", "Ge", "Ge", "Ge", "Ge", "Ge", "Ge", "Ge", "Ge", "La", "La", "La", "Sn", "Sn", "Sn", "Sn", "Sn", "Sn", "La", "La", "La", "Sn", "Sn", "Sn", "Sn", "Sn", "Sn", "Sn", "Sn", "Sn", "La", "La", "La", "Sn", "Sn", "Sn", "Sn", "Sn", "Sn", "La", "La", "La", "Sn", "Sn", "Sn", "Sn", "Sn", "Sn", "Sn", "Sn", "Sn", "La", "La", "La", "Sn", "Sn", "Sn", "Sn", "Sn", "Sn", "La", "La", "La"], "cartesian_positions_angstrom": [[-2.43, 5.661, -16.776], [-9.151, 2.159, -16.752], [-5.779, -1.287, -16.732], [-9.201, -1.206, -16.754], [-5.788, 2.313, -16.577], [-2.421, 2.41, -16.594], [-7.466, 3.839, -14.58], [-0.744, 3.994, -14.803], [-7.596, 0.21, -14.305], [-0.716, 0.343, -14.389], [-4.099, 0.961, -14.445], [-3.999, 4.58, -14.082], [0.038, 2.39, -12.103], [-8.042, 2.393, -12.012], [-5.985, -1.132, -11.949], [-2.043, 5.83, -11.952], [-4.014, 2.254, -11.908], [-8.022, 0.013, -11.066], [-0.004, 0.055, -11.086], [-1.96, 3.49, -11.121], [-6.03, 3.493, -11.072], [-4.005, -0.024, -10.95], [-8.027, 0.018, -8.596], [-10.039, -3.464, -8.613], [-2.018, 3.475, -8.645], [-6.009, 3.481, -8.609], [-4.016, 0.007, -8.528], [-10.05, 1.157, -7.804], [-8.022, -2.319, -7.802], [-2.002, 1.171, -7.78], [-6.022, 1.171, -7.773], [-4.007, 4.624, -7.778], [-8.027, -2.317, -5.325], [-4.013, 4.634, -5.325], [-6.02, 1.158, -5.325], [0.0, 4.634, -5.325], [-2.007, 1.158, -5.325], [-6.02, -1.158, -4.506], [-2.007, 5.793, -4.506], [-4.013, 2.317, -4.506], [-8.027, 2.317, -4.506], [0.0, 2.317, -4.506], [-6.02, -1.158, -2.048], [-2.007, 5.793, -2.048], [-4.013, 2.317, -2.048], [-8.027, 2.317, -2.048], [0.0, 2.317, -2.048], [-4.013, 0.0, -1.229], [0.0, 6.951, -1.229], [-2.007, 3.476, -1.229], [-6.02, 3.476, -1.229], [-8.027, 0.0, -1.229], [-4.013, 0.0, 1.229], [0.0, 6.951, 1.229], [-2.007, 3.476, 1.229], [-6.02, 3.476, 1.229], [-8.027, 0.0, 1.229], [-2.007, 1.158, 2.048], [-8.027, -2.317, 2.048], [0.0, 4.634, 2.048], [-4.013, 4.634, 2.048], [-6.02, 1.158, 2.048], [-2.007, 1.158, 4.506], [-8.027, -2.317, 4.506], [0.0, 4.634, 4.506], [-4.013, 4.634, 4.506], [-6.02, 1.158, 4.506], [0.0, 2.317, 5.325], [-6.02, -1.158, 5.325], [-8.027, 2.317, 5.325], [-2.007, 5.793, 5.325], [-4.013, 2.317, 5.325], [-8.028, 2.298, 7.771], [-1.997, 5.779, 7.77], [-10.028, -1.154, 7.777], [-3.997, 2.32, 7.792], [-6.034, -1.154, 7.798], [-10.024, 3.47, 8.537], [-6.027, 3.457, 8.57], [-3.999, -0.017, 8.567], [-1.988, 3.471, 8.615], [-8.04, -0.003, 8.64], [-10.032, -3.417, 10.966], [-6.036, 3.42, 11.019], [-4.0, -0.036, 11.014], [-2.031, 3.492, 11.082], [-8.015, 0.018, 11.118], [-1.977, 1.164, 11.926], [-8.039, -2.331, 11.956], [-0.026, 4.77, 11.967], [-4.073, 4.549, 11.976], [-5.955, 1.056, 12.026], [-9.993, -0.965, 14.009], [-3.313, -0.465, 14.191], [-6.512, 3.113, 14.214], [-9.935, 2.597, 14.697], [-6.612, -0.505, 14.905], [-3.276, 2.877, 14.933], [-1.543, 4.55, 16.664], [-4.948, 1.181, 16.886], [-8.243, -2.297, 16.904], [-8.276, 1.163, 17.417], [-1.557, 1.096, 17.478], [-4.87, 4.645, 17.51], [-9.955, 2.836, 19.755], [-6.648, -0.628, 19.709], [-3.259, 2.825, 19.78], [-9.926, -0.599, 19.724], [-6.62, 2.897, 19.735], [-3.234, -0.584, 19.798], [-8.262, -2.352, 22.028], [-4.903, 1.139, 22.09], [-1.577, 4.618, 22.101], [-1.547, 1.156, 22.172], [-8.253, 1.116, 22.144], [-4.925, 4.61, 22.141], [-3.263, -0.589, 24.559], [-9.926, -0.602, 24.587], [-6.6, 2.885, 24.572], [-9.921, 2.862, 24.564], [-6.609, -0.632, 24.577], [-3.261, 2.858, 24.563], [-1.574, 1.122, 26.981], [-8.254, 1.137, 26.991], [-4.911, 4.607, 26.99], [-1.563, 4.602, 27.058], [-8.262, -2.34, 27.076], [-4.923, 1.128, 27.064], [-3.246, -0.602, 29.4], [-9.952, -0.58, 29.384], [-6.589, 2.856, 29.394], [-9.944, 2.855, 29.39], [-6.59, -0.598, 29.399], [-3.248, 2.854, 29.384], [-1.569, 1.14, 31.688], [-8.272, 1.128, 31.698], [-4.912, 4.6, 31.681], [-1.573, 4.604, 32.368], [-8.262, -2.349, 32.324], [-4.922, 1.122, 32.332], [-9.945, 2.884, 34.292], [-6.58, -0.647, 34.267], [-3.239, 2.887, 34.31], [-3.271, -0.594, 35.02], [-9.888, -0.614, 35.031], [-6.603, 2.843, 35.006]]}}], "notes_on_the_results": {"notes": ["the search could add or remove atoms at the chemical potentials given, as if from a reservoir, and the interface energy includes what that gained; had the two crystals been their only source, with pure elements left over, the same cells would give 0.55 J/m², or less if those elements reacted in turn"]}, "run_times": ["structure search with the learned potential PET-MAD (146 atoms): 707 s on 16 vCPUs (AMD EPYC).", "r²SCAN relaxation in our DFT code (146 atoms): 225 s on 16 vCPUs (AMD EPYC).", "r²SCAN single point in our DFT code (146 atoms): 1,474 s on 60 vCPUs (Intel Xeon)."]}